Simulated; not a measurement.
{"material": "amorphous In₅₆Zn₂₃Sn₂₁ oxide", "family": "amorphous oxide semiconductors", "design": {"base": "In", "second": "Zn", "second_percent": 23, "third": "Sn", "third_percent": 21, "fourth": null, "fourth_percent": 0}, "nominal_atomic_percent": {"In": 22.49, "O": 59.84, "Sn": 8.43, "Zn": 9.24}, "method": "One cell of this glass, which learned potentials quenched from the melt and DFT then relaxed. One cell's values scatter about the glass's. Springs kept the hot anions from pairing. So fast a quench leaves more disorder than a real glass has, and the composition may really crystallise or unmix. VASP then calculated the cells in r²SCAN+rVV10 at one k-point, without spin. A cell counts as relaxed if no force is over 0.15 eV/Å. A learned potential proposes how the ions follow a strain or a field, and directions in which it slides are pinned. That can leave one cell's modulus a fifth too high. The moduli are Voigt's averages, an upper bound. Neighbours are counted within 1.32 times the cation's usual distance to its three nearest anions, and their means are over the cations. The mean bond length averages each kind of bond's median. The formation energy is from the elements' crystals and molecules, whose runs had their own cutoff and k-meshes, with no correction. The electrons' responses are plain r²SCAN's. ε∞ is from our DFT code, by perturbation theory on a 3×3×3 mesh, with the cells as VASP had relaxed them. The ions' part of κ is VASP's, with Born charges from a finite field at one k-point. The spectrum is VASP's, of independent electrons on a 3×3×3 mesh, with the empty bands raised by HSE06's shift. Tauc's line is fitted where α is 30,000 to 200,000 per cm, and no gap is given where it ends well below the cells' lowest transitions. The index is at 633 nm, from our DFT code's ε∞, with that spectrum's dispersion.", "check_against_measurements": {"summary": "Against measurements on dense films and bulk glasses of oxides and oxynitrides, this method's mean error, and its root-mean-square error in a change, were: density 1% low and 5% (45 cases); Young's modulus 18% low and 21% (29 cases); index 1% high and 3% (34 cases); dielectric constant κ 3% low and 37% (76 cases); Tauc gap 13% low and 23% (31 cases, and 1 with no value). Over amorphous materials of all sorts, they were 1% high and 2% for 50 bond lengths, and 1% high and 13% for 53 coordination numbers. No formation energy or thermal conductivity was compared. Those cases had ε∞ from VASP's finite field at one k-point, so the index and κ with our DFT code's ε∞ haven't been compared with measurements.", "properties": {"density": {"bar": "met", "least_change_taken_as_resolved": "12%"}, "Young's modulus": {"bar": "missed, with an error in a change of 21% (23% among films), against a bar of 11% and 64% for predicting no change", "least_change_taken_as_resolved": "26%"}, "refractive index": {"bar": "missed, with an error in a change of 4.1% among films, against a bar of 3.5% and 19% for predicting no change", "least_change_taken_as_resolved": "7%"}, "dielectric constant κ": {"bar": "missed, with an error in a change of 37% (45% among films), against a bar of 15% and 90% for predicting no change", "least_change_taken_as_resolved": "57%"}, "mean bond length": {"bar": "missed, with an error in a change of 2.7% among films, against a bar of 2% and 22% for predicting no change", "least_change_taken_as_resolved": "4%"}, "mean coordination number": {"bar": "missed, with an error in a change of 13% (15% among films), against a bar of 10% and 69% for predicting no change", "least_change_taken_as_resolved": "17%"}}}, "atoms_in_the_cell": {"In": 22, "O": 58, "Sn": 8, "Zn": 9}, "density_g_per_cm3": 6.62, "youngs_modulus_gpa": 110.339, "mean_coordination": 5.308, "mean_bond_length_angstrom": 2.107, "formation_energy_ev_per_atom": -1.719, "static_dielectric_constant": 15.391, "refractive_index": 2.202, "bulk_modulus_gpa": 115.231, "shear_modulus_gpa": 41.158, "electronic_dielectric_constant": 4.508, "hse06_gap_between_levels_at_gamma_ev": 2.075, "failures": [], "structure_from_the_learned_potential": {"cubic_cell_side_angstrom": 10.811, "positions_angstrom": {"In": [[9.657, 7.509, 4.453], [4.506, 2.296, 9.018], [9.626, 2.483, 2.015], [0.108, 2.455, 8.539], [5.365, 2.93, 4.188], [7.769, 10.782, 3.873], [5.222, 4.898, 1.176], [3.283, 7.62, 0.441], [6.229, 9.897, 8.882], [7.634, 2.23, 6.908], [5.972, 1.256, 1.176], [0.316, 10.331, 3.719], [9.692, 10.041, 6.685], [7.048, 7.648, 6.506], [2.458, 5.148, 9.295], [0.68, 4.926, 1.184], [8.717, 0.746, 9.758], [5.056, 0.195, 5.954], [2.591, 3.085, 6.613], [3.696, 10.474, 2.681], [4.056, 7.94, 7.73], [8.14, 5.996, 1.193]], "O": [[8.45, 6.056, 5.91], [3.432, 4.471, 2.428], [0.967, 3.211, 2.39], [1.811, 10.166, 9.538], [5.668, 1.916, 7.353], [2.368, 6.78, 8.022], [2.672, 6.782, 5.161], [10.224, 8.659, 2.75], [5.59, 9.253, 6.942], [6.392, 4.172, 2.826], [0.223, 8.9, 5.329], [8.121, 0.162, 7.746], [4.217, 5.902, 10.428], [6.607, 3.955, 5.688], [2.483, 0.837, 1.012], [2.294, 2.051, 8.477], [1.75, 9.084, 1.116], [5.56, 6.472, 7.527], [3.163, 1.056, 6.075], [9.216, 5.707, 8.725], [0.188, 6.2, 5.721], [8.741, 6.201, 3.148], [9.514, 3.209, 6.567], [7.376, 8.078, 8.786], [8.266, 8.994, 5.365], [4.234, 0.189, 8.707], [10.42, 8.319, 7.786], [2.271, 9.852, 3.92], [0.843, 4.312, 7.94], [3.901, 4.105, 8.03], [10.608, 0.588, 2.041], [3.929, 7.959, 2.435], [6.622, 1.307, 5.001], [4.7, 2.81, 0.29], [0.319, 0.678, 7.325], [4.333, 1.767, 2.784], [6.221, 6.801, 1.577], [9.423, 7.361, 0.376], [9.662, 0.647, 4.784], [3.875, 4.113, 5.184], [4.598, 8.472, 9.708], [4.893, 10.292, 1.041], [9.006, 3.484, 3.793], [6.896, 5.094, 10.506], [6.286, 6.8, 4.591], [9.483, 4.286, 0.804], [1.174, 6.248, 2.883], [7.809, 1.29, 2.09], [1.467, 6.505, 0.034], [9.693, 9.904, 10.58], [7.418, 9.232, 2.513], [2.613, 9.18, 6.853], [5.306, 9.855, 4.061], [1.237, 3.568, 5.113], [8.64, 2.656, 8.865], [10.572, 1.642, 10.424], [1.951, 3.736, 10.738], [6.692, 0.694, 10.101]], "Sn": [[0.718, 10.755, 0.326], [1.223, 7.688, 6.642], [5.863, 8.074, 3.097], [2.257, 0.145, 7.734], [9.956, 5.12, 7.016], [7.643, 4.993, 4.282], [2.249, 5.025, 4.124], [2.802, 2.741, 1.484]], "Zn": [[0.377, 7.717, 1.269], [10.332, 2.612, 4.898], [5.101, 4.859, 6.628], [3.598, 10.322, 10.42], [8.855, 9.088, 1.309], [2.393, 7.94, 3.656], [6.047, 6.619, 9.519], [9.33, 7.669, 9.242], [8.507, 4.275, 9.8]]}}, "structure_relaxed_by_dft": {"cubic_cell_side_angstrom": 10.779, "positions_angstrom": {"In": [[9.631, 7.484, 4.43], [4.508, 2.293, 8.995], [9.597, 2.471, 1.995], [0.109, 2.459, 8.516], [5.345, 2.915, 4.191], [7.751, 10.739, 3.857], [5.194, 4.885, 1.176], [3.264, 7.598, 0.438], [6.211, 9.863, 8.869], [7.622, 2.215, 6.865], [5.951, 1.261, 1.186], [0.316, 10.314, 3.706], [9.661, 10.003, 6.662], [7.033, 7.624, 6.492], [2.454, 5.131, 9.268], [0.658, 4.914, 1.171], [8.691, 0.737, 9.727], [5.039, 0.184, 5.936], [2.591, 3.087, 6.596], [3.677, 10.445, 2.672], [4.048, 7.917, 7.71], [8.107, 5.96, 1.182]], "O": [[8.429, 6.047, 5.889], [3.405, 4.477, 2.415], [0.953, 3.195, 2.386], [1.806, 10.101, 9.507], [5.658, 1.902, 7.33], [2.361, 6.758, 7.996], [2.682, 6.776, 5.144], [10.161, 8.663, 2.745], [5.584, 9.219, 6.924], [6.363, 4.152, 2.816], [0.23, 8.879, 5.308], [8.087, 0.148, 7.724], [4.195, 5.88, 10.396], [6.603, 3.937, 5.68], [2.483, 0.837, 0.987], [2.281, 2.047, 8.463], [1.752, 9.064, 1.145], [5.556, 6.456, 7.512], [3.155, 1.068, 6.058], [9.189, 5.692, 8.701], [0.206, 6.167, 5.673], [8.718, 6.18, 3.127], [9.498, 3.206, 6.543], [7.366, 8.06, 8.784], [8.237, 8.968, 5.338], [4.225, 0.188, 8.683], [10.392, 8.266, 7.75], [2.264, 9.851, 3.93], [0.858, 4.31, 7.904], [3.899, 4.093, 8.012], [10.589, 0.597, 2.031], [3.905, 7.909, 2.429], [6.61, 1.297, 4.978], [4.681, 2.806, 0.296], [0.307, 0.663, 7.319], [4.298, 1.768, 2.788], [6.2, 6.788, 1.549], [9.4, 7.321, 0.389], [9.627, 0.654, 4.776], [3.87, 4.121, 5.163], [4.585, 8.448, 9.69], [4.898, 10.247, 1.051], [8.981, 3.481, 3.769], [6.853, 5.046, 10.475], [6.266, 6.765, 4.569], [9.442, 4.257, 0.789], [1.15, 6.248, 2.876], [7.791, 1.289, 2.082], [1.453, 6.489, 0.027], [9.664, 9.852, 10.53], [7.372, 9.213, 2.489], [2.613, 9.161, 6.824], [5.275, 9.813, 4.059], [1.246, 3.551, 5.082], [8.61, 2.633, 8.823], [10.541, 1.63, 10.393], [1.922, 3.716, 10.7], [6.671, 0.704, 10.084]], "Sn": [[0.718, 10.71, 0.321], [1.232, 7.661, 6.607], [5.832, 8.045, 3.084], [2.252, 0.146, 7.718], [9.934, 5.119, 6.992], [7.621, 4.975, 4.264], [2.245, 5.03, 4.113], [2.783, 2.738, 1.48]], "Zn": [[0.374, 7.687, 1.304], [10.312, 2.606, 4.868], [5.099, 4.849, 6.613], [3.594, 10.3, 10.4], [8.807, 9.049, 1.289], [2.356, 7.937, 3.632], [6.032, 6.603, 9.508], [9.319, 7.659, 9.235], [8.457, 4.25, 9.751]]}}, "run_times": ["r²SCAN response to a field in our DFT code, 4 runs (97 to 100 atoms): 27 to 34 s each on one H100."]}